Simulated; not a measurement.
{"material": "amorphous SiO₂/largely crystalline HfO₂ with an oxide layer of 75% Th and 25% Ge", "family": "dipole layers between amorphous silica and largely crystalline hafnia", "design": {"dopant": "Ge", "codopant": "Th", "share": 75}, "added_cations_1e14_per_cm2": {"Ge": 1.81, "Th": 5.44}, "method": "Learned potentials made this structure. NEP89 quenched the two films, and PET-MAD relaxed them, and then, with every mass set to 25 u, melted the middle of the stack at 5000 K, held it at 3200 K for 4.5 ps, cooled it to 1400 K in 9 ps and then to 100 K, and relaxed it. r²SCAN at 500 eV (PAW, Γ point, dipole correction) then relaxed it for up to 12 steps, towards 0.12 eV/Å. Atoms tagged 0 stayed where the potentials put them, and those tagged 2 moved as one body. The undoped stacks' and crystalline oxides' values were calculated beforehand in the DFT code, with the same PAW files. A threshold shift is the vacuum step of a blank, which is the same stack with a layer of HfO₂, less this stack's.", "check_against_measurements": "This method missed its check: for six elements, differences between mean shifts were 0.32 V off, where 0.25 was allowed and predicting no change gives 0.44. That supports a large change's direction, and not its size. The other quantities are unchecked. No measured shift was compared for Ge. No measured shift was compared for Th.", "limits": "There is no silicon channel, gate metal or fixed charge, and the layer was put at the interface by hand. The potentials have no explicit long-range electrostatics. PET-MAD's energies favour large dipoles more than r²SCAN's do, so it probably exaggerates differences between layers. The slab's free faces can set its gap. The melt's height is fixed by an assumed volume for each oxide, which the added thickness mostly repeats.", "note": "This is one small glass. Its step scatters from glass to glass by 0.6 to 1.2 V, depending on the layer, so only the mean of many is a prediction. A state's shares are as the DFT code divides it among the atoms, and another division would give other shares.", "zero_of_the_shifts": "The blank only adds HfO₂ to HfO₂, which should shift nothing, yet its vacuum step lies 0.26 ± 0.05 V from that of the stack with no layer, for an unknown cause. So the zero of these shifts is unsure by about that much, and those from the blank were mostly more negative than the measured ones.", "threshold_shift_of_all_cells_V": {"mean": -0.305, "standard_error": 0.062, "cells": 126, "mean_from_the_stack_with_no_layer": -0.036}, "r2SCAN": {"vacuum_step_hafnia_less_silica_eV": -0.246, "slab_gap_eV": 3.812, "highest_filled_state_shares": {"O": 0.95, "Si": 0.0, "Hf": 0.05, "Th": 0.0, "Ge": 0.0}, "lowest_empty_state_shares": {"O": 0.49, "Si": 0.02, "Hf": 0.41, "Th": 0.05, "Ge": 0.04}, "threshold_shift_V": -1.431, "largest_force_left_eV_per_angstrom": 0.102, "dopants": {"Ge": {"effective_coordination_number": 4.02, "oxygen_bond_angstrom": 1.795, "share_of_its_oxygens_on_Si": 0.12, "share_of_its_oxygens_on_Hf": 0.62}, "Th": {"effective_coordination_number": 5.86, "oxygen_bond_angstrom": 2.359, "share_of_its_oxygens_on_Si": 0.14, "share_of_its_oxygens_on_Hf": 0.76}}, "Si_O_Si_bridges": 45, "oxygens_on_one_Si": 6, "O_O_bonds": 0}, "structure_from_the_learned_potentials": {"cell_angstrom": [10.5, 10.5, 30.0], "elements": "O O O O Si O O Si Si Si O O Si O O O O Si Si O O O O O Si Si O Si O O O O O Si Si Si O Si Si Si Si O O O O O O Si O O O O O O O O O O Si Si Si O O Si O O Si O O O Si O O O Hf O O Hf O O O Hf O O Hf O Hf Hf O O O O Hf Hf Hf O O O Hf Hf O O O O O O O Hf Hf Hf Hf O O Hf Hf O O O O Hf O O Hf Hf O Hf O Hf O O O Hf O O O O O O Hf O O O O O O O O O O Th O O Ge O Ge O Th O Th O O Th O O Th O O Th", "tags": "010010111110011101101110100110101000000001110010011010100001000001101110212112121222212221121112211222222211111112221111121121121212121222221211111111111111111111111111", "positions_angstrom": [[6.782, 2.084, 7.655], [8.618, 9.079, 10.801], [2.41, 1.189, 8.452], [6.141, 0.869, 5.415], [7.906, 5.56, 11.637], [6.708, 7.78, 6.683], [4.89, 7.254, 12.544], [0.798, 1.058, 12.417], [10.208, 5.286, 9.95], [5.114, 5.893, 11.691], [2.452, 2.955, 12.23], [4.824, 8.987, 5.536], [7.979, 6.825, 7.101], [4.951, 2.127, 12.139], [4.726, 6.076, 10.131], [1.058, 4.885, 13.39], [10.348, 5.186, 8.337], [2.488, 0.348, 9.842], [8.696, 7.677, 10.024], [9.706, 1.882, 8.057], [1.525, 0.911, 10.995], [10.279, 10.263, 12.429], [10.095, 6.88, 10.353], [5.014, 4.557, 7.852], [5.229, 0.731, 11.301], [10.426, 5.354, 6.721], [1.465, 5.712, 6.269], [1.042, 3.809, 12.211], [2.131, 9.318, 9.482], [2.702, 5.34, 8.547], [0.892, 4.51, 10.749], [10.083, 3.88, 6.165], [0.077, 2.519, 12.532], [9.359, 0.531, 8.892], [7.016, 2.098, 6.042], [4.957, 0.007, 6.143], [5.346, 5.989, 5.593], [6.513, 0.741, 8.512], [1.21, 9.049, 8.175], [5.143, 7.518, 6.203], [9.977, 2.309, 6.511], [6.42, 4.953, 11.882], [3.214, 3.775, 15.186], [8.854, 4.656, 10.667], [9.336, 6.486, 6.226], [7.905, 10.429, 8.53], [3.926, 0.364, 10.469], [2.366, 6.455, 7.42], [0.948, 1.643, 6.176], [7.489, 6.866, 10.747], [6.281, 1.015, 10.104], [7.331, 5.355, 7.291], [8.472, 5.954, 13.085], [8.602, 1.874, 5.702], [4.02, 3.59, 10.136], [1.222, 7.476, 7.965], [6.362, 3.542, 5.642], [3.753, 7.246, 7.066], [2.174, 0.802, 6.856], [5.368, 8.679, 13.286], [5.979, 4.816, 6.572], [10.334, 9.829, 8.45], [5.356, 10.391, 7.741], [4.13, 4.898, 9.168], [1.809, 9.721, 6.828], [5.458, 9.953, 12.27], [3.929, 3.331, 11.743], [3.577, 0.885, 6.035], [9.304, 0.99, 10.435], [4.27, 8.986, 14.415], [8.854, 10.456, 11.616], [8.545, 7.534, 8.421], [7.702, 5.549, 22.758], [2.771, 3.597, 20.27], [2.45, 6.668, 23.055], [9.753, 3.97, 20.217], [1.394, 5.8, 16.14], [9.452, 1.417, 23.056], [9.907, 7.324, 15.586], [7.7, 8.075, 22.566], [1.016, 5.786, 18.801], [4.2, 4.085, 24.155], [4.192, 2.828, 22.572], [5.95, 8.041, 24.518], [2.45, 1.419, 23.056], [0.868, 1.834, 18.692], [5.952, 6.667, 23.05], [4.199, 9.334, 24.153], [2.453, 5.234, 24.585], [0.937, 9.719, 16.226], [5.469, 4.929, 16.836], [0.697, 8.075, 22.569], [9.564, 9.026, 16.849], [8.168, 2.899, 20.459], [4.646, 3.136, 16.586], [5.953, 5.233, 24.579], [0.698, 2.825, 22.574], [7.521, 6.306, 18.967], [0.656, 0.727, 20.31], [5.951, 1.417, 23.055], [9.451, 2.79, 24.527], [2.448, 8.041, 24.524], [5.95, 10.481, 24.582], [2.451, 10.483, 24.583], [4.2, 0.302, 22.763], [7.7, 2.825, 22.571], [4.502, 6.247, 18.9], [10.15, 5.911, 17.077], [8.221, 3.321, 16.683], [1.1, 3.774, 19.315], [4.132, 2.102, 20.283], [8.329, 5.298, 16.068], [7.504, 9.111, 19.736], [0.7, 9.33, 24.154], [7.701, 9.329, 24.152], [9.451, 10.48, 24.583], [5.651, 0.089, 16.404], [4.416, 0.014, 19.592], [6.052, 7.068, 20.976], [6.131, 6.672, 17.641], [9.333, 6.993, 20.876], [7.701, 0.3, 22.765], [8.149, 7.018, 14.77], [2.905, 6.055, 17.752], [9.45, 8.038, 24.521], [0.629, 7.507, 20.024], [0.534, 9.435, 19.725], [7.702, 4.083, 24.152], [5.281, 8.549, 18.036], [9.449, 5.232, 24.581], [2.518, 3.919, 17.658], [0.701, 4.082, 24.158], [2.469, 1.076, 20.984], [5.949, 2.792, 24.523], [6.13, 1.842, 20.806], [0.701, 0.298, 22.764], [0.702, 5.547, 22.765], [2.449, 2.792, 24.528], [9.452, 6.666, 23.052], [4.192, 8.077, 22.569], [9.294, 1.335, 20.887], [4.199, 5.551, 22.764], [9.94, 7.608, 18.196], [2.357, 7.009, 20.914], [6.851, 8.411, 13.891], [1.42, 0.674, 13.916], [8.305, 0.004, 17.117], [7.452, 7.83, 16.487], [6.491, 2.575, 15.817], [1.458, 2.613, 16.056], [4.855, 2.385, 18.423], [7.817, 0.54, 12.669], [7.673, 7.486, 20.368], [1.499, 8.177, 13.91], [0.622, 9.583, 14.428], [3.73, 7.001, 16.148], [7.446, 0.528, 14.934], [2.505, 7.991, 18.38], [2.597, 6.237, 14.296], [3.12, 1.333, 16.428], [9.33, 9.554, 14.755], [3.668, 9.462, 16.56], [4.043, 4.857, 12.422], [10.201, 3.876, 17.324], [4.16, 8.214, 20.151], [7.768, 2.554, 18.518], [9.132, 2.079, 15.497], [6.468, 0.256, 18.614]]}, "structure_after_r2SCAN": {"cell_angstrom": [10.5, 10.5, 30.0], "elements": "O O O O Si O O Si Si Si O O Si O O O O Si Si O O O O O Si Si O Si O O O O O Si Si Si O Si Si Si Si O O O O O O Si O O O O O O O O O O Si Si Si O O Si O O Si O O O Si O O O Hf O O Hf O O O Hf O O Hf O Hf Hf O O O O Hf Hf Hf O O O Hf Hf O O O O O O O Hf Hf Hf Hf O O Hf Hf O O O O Hf O O Hf Hf O Hf O Hf O O O Hf O O O O O O Hf O O O O O O O O O O Th O O Ge O Ge O Th O Th O O Th O O Th O O Th", "tags": "010010111110011101101110100110101000000001110010011010100001000001101110212112121222212221121112211222222211111112221111121121121212121222221211111111111111111111111111", "positions_angstrom": [[6.782, 2.084, 7.655], [8.644, 9.066, 10.766], [2.41, 1.189, 8.452], [6.141, 0.869, 5.415], [7.99, 5.493, 11.611], [6.708, 7.78, 6.683], [5.074, 7.207, 12.557], [0.846, 1.024, 12.357], [10.243, 5.26, 9.949], [5.234, 5.864, 11.663], [2.511, 2.938, 12.208], [4.824, 8.987, 5.536], [7.979, 6.825, 7.101], [4.98, 2.077, 12.117], [4.777, 6.061, 10.116], [1.144, 4.793, 13.436], [10.348, 5.186, 8.337], [2.524, 0.333, 9.829], [8.721, 7.651, 10.025], [9.706, 1.882, 8.057], [1.542, 0.952, 10.916], [10.335, 10.245, 12.332], [10.12, 6.854, 10.35], [5.014, 4.557, 7.852], [5.274, 0.682, 11.281], [10.426, 5.354, 6.721], [1.465, 5.712, 6.269], [1.091, 3.774, 12.217], [2.152, 9.306, 9.462], [2.702, 5.34, 8.547], [0.93, 4.511, 10.766], [10.083, 3.88, 6.165], [0.128, 2.481, 12.499], [9.359, 0.531, 8.892], [7.016, 2.098, 6.042], [4.957, 0.007, 6.143], [5.346, 5.989, 5.593], [6.513, 0.741, 8.512], [1.21, 9.049, 8.175], [5.143, 7.518, 6.203], [9.977, 2.309, 6.511], [6.51, 4.886, 11.864], [3.563, 3.808, 15.047], [8.88, 4.598, 10.583], [9.336, 6.486, 6.226], [7.905, 10.429, 8.53], [3.952, 0.311, 10.475], [2.366, 6.455, 7.42], [0.948, 1.643, 6.176], [7.535, 6.819, 10.752], [6.276, 1.06, 10.074], [7.331, 5.355, 7.291], [8.677, 5.871, 12.998], [8.602, 1.874, 5.702], [4.035, 3.569, 10.105], [1.222, 7.476, 7.965], [6.362, 3.542, 5.642], [3.753, 7.246, 7.066], [2.174, 0.802, 6.856], [5.663, 8.643, 13.222], [5.979, 4.816, 6.572], [10.334, 9.829, 8.45], [5.356, 10.391, 7.741], [4.13, 4.898, 9.168], [1.809, 9.721, 6.828], [5.606, 9.84, 12.108], [3.984, 3.297, 11.714], [3.577, 0.885, 6.035], [9.299, 1.011, 10.414], [4.702, 9.079, 14.421], [8.901, 10.445, 11.576], [8.545, 7.534, 8.421], [8.216, 5.248, 22.511], [3.217, 3.41, 20.187], [2.964, 6.367, 22.808], [10.24, 3.807, 20.095], [1.737, 5.578, 16.09], [9.966, 1.116, 22.809], [10.408, 7.209, 15.536], [8.213, 7.774, 22.319], [1.442, 5.672, 18.695], [4.714, 3.784, 23.908], [4.706, 2.527, 22.325], [6.464, 7.74, 24.271], [2.963, 1.118, 22.809], [1.369, 1.76, 18.474], [6.466, 6.366, 22.803], [4.713, 9.033, 23.906], [2.966, 4.933, 24.338], [1.336, 9.648, 16.105], [5.91, 4.837, 16.576], [1.211, 7.774, 22.322], [10.009, 8.91, 16.791], [8.664, 2.751, 20.266], [5.025, 3.04, 16.426], [6.467, 4.932, 24.332], [1.212, 2.524, 22.327], [8.083, 6.125, 18.68], [1.148, 0.634, 20.073], [6.465, 1.116, 22.808], [9.965, 2.489, 24.28], [2.962, 7.74, 24.277], [6.464, 10.18, 24.334], [2.965, 10.182, 24.336], [4.714, 0.001, 22.516], [8.214, 2.524, 22.324], [4.974, 6.095, 18.654], [10.477, 5.81, 17.028], [8.561, 3.292, 16.507], [1.595, 3.679, 19.209], [4.592, 1.925, 20.067], [8.691, 5.292, 15.926], [7.942, 8.878, 19.608], [1.214, 9.029, 23.907], [8.215, 9.028, 23.905], [9.965, 10.179, 24.336], [6.112, 0.066, 16.405], [4.808, -0.134, 19.137], [6.58, 6.725, 20.725], [6.636, 6.514, 17.404], [9.852, 6.756, 20.655], [8.215, -0.001, 22.518], [8.645, 7.092, 14.613], [3.299, 5.971, 17.594], [9.963, 7.737, 24.274], [1.159, 7.413, 19.897], [0.987, 9.348, 19.527], [8.216, 3.782, 23.904], [5.776, 8.355, 17.838], [9.963, 4.931, 24.334], [2.981, 3.836, 17.564], [1.215, 3.781, 23.911], [2.982, 0.825, 20.745], [6.463, 2.492, 24.276], [6.593, 1.533, 20.58], [1.215, -0.002, 22.516], [1.216, 5.246, 22.518], [2.963, 2.491, 24.281], [9.966, 6.365, 22.805], [4.706, 7.776, 22.322], [9.756, 1.138, 20.628], [4.713, 5.25, 22.517], [10.386, 7.523, 18.129], [2.904, 6.783, 20.7], [7.178, 8.357, 13.721], [1.585, 0.608, 13.78], [8.791, -0.077, 17.052], [7.943, 7.823, 16.326], [6.861, 2.486, 15.63], [1.811, 2.648, 15.933], [5.317, 2.386, 18.276], [7.872, 0.531, 12.625], [8.193, 7.236, 20.158], [1.835, 8.136, 13.681], [0.985, 9.471, 14.346], [3.991, 6.953, 15.975], [7.82, 0.448, 14.905], [2.948, 7.885, 18.328], [2.822, 6.121, 14.235], [3.539, 1.346, 16.246], [9.672, 9.317, 14.633], [4.12, 9.496, 16.575], [4.133, 4.832, 12.358], [10.545, 3.771, 17.189], [4.703, 7.991, 19.955], [8.191, 2.469, 18.341], [9.474, 2.013, 15.365], [7.006, 0.119, 18.535]]}, "run_times": ["melt and quench of 2 cells with the learned potential PET-MAD, 64 runs (168 atoms): 3,576 to 6,918 s each on 4 vCPUs (AMD EPYC, Intel Xeon).", "r²SCAN relaxation, 127 runs (168 atoms): 183 to 1,219 s each on 16 vCPUs (AMD EPYC, Intel Xeon).", "HSE06 single point, 4 runs (168 atoms): 518 to 1,259 s each on 16 vCPUs (AMD EPYC, Intel Xeon)."]}